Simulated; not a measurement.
{"formula": "Pt3CuAg2", "space_group": "P-3m1", "property": "optical response and colour of a metal", "method": {"name": "r²SCAN", "program": "dft", "known_error": "In our tests on 21 metals, its reflectance near 633 nm missed the measured one by 4 percentage points in the median, but by 19 to 28 in copper, TiN and AuAl₂, and in an earlier test by 38 in VN."}, "notes": ["The spectrum is that of independent particles, without local fields or spin–orbit coupling. The free electrons' damping isn't calculated, but taken as 0.1 eV. The transitions between bands are smeared by 0.1 eV, and their lifetimes, which would smooth peaks and dips, are left out.", "A reflectance is a flat surface's at normal incidence, and the colour is that of its mirror reflection in daylight. They and ε are means over polarisations. The film is free-standing and has that mean ε, and the sunlight is AM1.5G. The sphere is far smaller than the wavelength, and a value for a range is a mean over photon energy.", "r²SCAN puts the filled d bands of Ag too high, so any transitions from them begin too low, in a true metal by some tenths of an eV.", "The lowest plasmon is taken as the first energy at which ε₁ rises through zero with an ε₂ under 2, or under 5 if that zero is sharp. The strongest peak of energy loss can lie far higher. Over 8 eV ε₁ often grazes zero, so the plasmon can be many eV wide, and another zero could have counted. Its energy hasn't been tested against measurement."], "structure": {"cell": {"a": 2.773, "c": 13.713}, "sites": [["Pt", "1a", 0, 0, 0], ["Pt", "2d", "1/3", "2/3", 0.3488], ["Cu", "1b", 0, 0, 0.5], ["Ag", "2d", "1/3", "2/3", 0.8259]], "relaxed_in": "r²SCAN", "starting_structure": "a calculated one from the Open Quantum Materials Database"}, "values": {"unscreened_plasma_energy_of_free_electrons_eV": 6.98, "least_unscreened_plasma_energy_over_polarisations_eV": 5.13, "polarisation_of_plasmon_and_onset": "across c", "lowest_plasmon_eV": 22.36, "interband_onset_eV": null, "reflectance_percent": {"450 nm": 55, "550 nm": 61, "633 nm": 66, "650 nm": 67}, "permittivity_at_633_nm": {"ε1": -9.9, "ε2": 16}, "interband_ε2": {"0.5 eV": 40, "0.75 eV": 38, "1 eV": 34, "1.25 eV": 24, "1.5 eV": 19, "2 eV": 15, "3 eV": 10, "5 eV": 5.1}, "plasmonic_quality_−ε1/ε2_at_633_nm": 0.62, "colour_CIELAB": {"L*": 83, "a*": 1, "b*": 6, "C*": 6}, "sunlight_absorbed_by_an_opaque_piece_percent": 30, "daylight_through_a_10_nm_film_percent": 28, "width_of_hyperbolic_range_eV": 0.0, "absorption_of_a_small_sphere_in_water_um2_per_um3": {"400 to 700 nm": 20, "700 to 1350 nm": 3.7}, "mean_interband_ε2_from_800_to_2500_nm": 31}, "ground_state": {"method": "r²SCAN", "program": "dft", "energy_above_hull_meV_per_atom": 4, "magnetic_order": "none"}, "notes_on_the_results": {"notes": ["The free electrons' plasma energy is 6.98 eV (7.7 across c and 5.1 along c). The plasmon is given for light polarised across c, where the crystal conducts best. That polarisation's ε₁ first rises through zero at 5.65 eV, but with an ε₂ of 4.8 that is too damped to count as a plasmon. With such a loss a zero counts only if its width is under a fifth of its energy, and this one's width is more than that energy. The lowest zero that is sharp, or has little loss, is the plasmon at 22.36 eV.", "For light polarised across c, the ε₂ of the transitions between bands is already over 1 at 0.3 eV, the lowest energy that is looked at, so no onset is given. A clear window, in which it stays under 1 just above the plasmon, is looked for only where the plasmon lies under 5 eV.", "At 633 nm, depending on the polarisation, it reflects 67% across c and 62% along c, a contrast of 5 points.", "The absorption of a small sphere of it in water has no strong, clear peak between 0.5 and 5 eV, but rises to 85 μm² per μm³ by 5 eV. The sphere's plasmon needs ε₁ near −3.5 and a small ε₂.", "From 6.50 eV to 8 eV, the highest that is looked at, ε₁ is negative for one polarisation and positive for another, and that is the widest of several such stretches. But to count as hyperbolic it has to be larger in size than ε₂ in both, and no such range is 0.05 eV wide. Within that stretch it comes nearest at 6.93 eV, where ε is −0.26 + 4.5i across c and 0.23 + 3.8i along c."]}, "run_times": {"this_property": ["r²SCAN single point with independent-particle optics (6 atoms, 882 k-points, 104 bands, k·p interpolation between the k-points): 85 s on 4 vCPUs (AMD EPYC)."]}}